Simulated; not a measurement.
{"formula": "Nd3Ga3Ge2O10S3", "space_group": "P-62c", "property": "relaxed structure and ground state", "method": {"name": "RPBE", "program": "our DFT code", "in_general": "The crystal is relaxed with density functional theory in our DFT code, a plane-wave PAW code, using RPBE, a GGA functional, with spin. DFT starts from a learned potential's guess (PET-MAD or PET-OMat) where that lies near the starting structure, and from the starting structure too where the guess goes far. A few collinear magnetic orders are tried wherever a moment survives, and the relaxation keeps the starting symmetry unless such an order lowers it. All this is at 0 K, for perfectly ordered crystals, without zero-point energy, spin–orbit coupling, a Hubbard U or long-range dispersion forces.", "caveats": ["Holding 4f in the core can leave false steps in formation energy against La and Lu, which keep it in the valence. We haven't measured them in RPBE. A frozen 4f shell overstates the lanthanides' contraction. In our r²SCAN tests against measured cells, insulators' volumes were typically 2% too large with Pr or Nd and 1 to 2% too small with Dy to Tm, against 0.5% too large with Y, La or Lu.", "The starting structure is from Yan et al., Dalton Transactions, 2025, doi:10.1039/d5dt01100k, with one misprinted coordinate corrected.", "Our PAW files hold the 4f electrons of Nd in the core, as those of a trivalent ion, so its 4f moments and levels are left out unless a method treats that shell by name."]}, "notes": ["Nd is calculated as trivalent, with its 4f electrons held in the core, so their moment and levels are left out. Its PAW file is pslibrary's, regenerated by Quantum ESPRESSO 7.5's atomic code with an added f projector that was set by agreement with VASP.", "Holding 4f in the core can leave false steps in formation energy against La and Lu, which keep it in the valence. We haven't measured them in RPBE. A frozen 4f shell overstates the lanthanides' contraction. In our r²SCAN tests against measured cells, insulators' volumes were typically 2% too large with Pr or Nd and 1 to 2% too small with Dy to Tm, against 0.5% too large with Y, La or Lu."], "values": {"volume_Å3_per_atom": 16.37, "density_g_per_cm3": 5.04, "formation_energy_eV_per_atom": -1.969, "band_gap_eV": 3.05, "magnetic_order_without_4f_moments": "none"}, "structure": {"cell": {"a": 10.3, "c": 7.485}, "sites": [["Nd", "6h", 0.0295, 0.3893, 0.25], ["Ga", "6g", 0.8119, 0, 0], ["Ge", "4f", "1/3", "2/3", 0.0068], ["O", "2c", "1/3", "2/3", 0.25], ["O", "6g", 0.1792, 0, 0], ["O", "12i", 0.1578, 0.5062, 0.5363], ["S", "6h", 0.0265, 0.6988, 0.25]], "relaxed_in": "RPBE", "starting_structure": "a measured one, from a paper's table", "before_relaxation": {"space_group": "P-62c", "cell": {"a": 10.068, "c": 7.38}, "sites": [["Nd", "6h", 0.0252, 0.3821, 0.25], ["Ga", "6g", 0.8088, 0, 0], ["Ge", "4f", "1/3", "2/3", 0.0101], ["O", "2c", "1/3", "2/3", 0.25], ["O", "6g", 0.1778, 0, 0], ["O", "12i", 0.1594, 0.5029, 0.5357], ["S", "6h", 0.0183, 0.6896, 0.25]]}}, "notes_on_the_results": {"notes": ["Relaxed Nd₃Ga₃Ge₂O₁₀S₃: space group P-62c, 42 atoms in the primitive cell, 16.37 Å³ per atom, 5.04 g/cm³", "Neighbours: Nd has 7 O at 2.38 to 3.00 Å and 2 S at 3.16 and 3.20 Å. Ga has 2 O at 1.89 Å (115° apart) and 2 S at 2.29 Å [GaO₂S₂ tetrahedron, angles 103 to 115°]. Ge has 4 O (3 at 1.77 and 1 at 1.82 Å) [GeO₄, with angles of 101 and 117°]. O1 has 2 Ge at 1.82 Å (180° apart) and 3 Nd at 3.00 Å. O2 has 2 Ga at 1.89 Å (125° apart) and 2 Nd at 2.76 Å. O3 has 1 Ge at 1.77 Å and 2 Nd at 2.38 and 2.49 Å. S has 2 Ga at 2.29 Å (109° apart) and 2 Nd at 3.16 and 3.20 Å. The shortest Ga–Ga distance is 3.36 Å, Nd–Ge 3.51 Å, Ge–Ge 3.64 Å, Nd–Ga 3.72 Å and Nd–Nd 3.78 Å.", "Formation energy: −1.969 eV per atom, from double hcp Nd (space group P6_3/mmc), α-Ga (space group Cmce), Ge (space group Fd-3m), O₂ molecules and orthorhombic S₈ (space group Fddd).", "Magnetism: no moments survive from a start with parallel spins. Nd's 4f moment is left out, since its 4f electrons are held in the core.", "Band gap (RPBE): 3.05 eV. Whether it is direct is left open, since the calculated cell is nearly 2 copies of a smaller one, whose bands it folds together."]}, "run_times": {"this_calculation": ["The learned potential PET-OMat, first guess at the structure, which DFT may not use (42 atoms): 10 s on 4 vCPUs (Intel Xeon).", "Our DFT code, RPBE single point, 2 runs (42 atoms): 60 s (80 k-points) and 3.8 min (36 k-points, spin-polarised) on 4 vCPUs (AMD EPYC).", "Our DFT code, RPBE relaxation (42 atoms, 36 k-points, 8 steps): 1.9 min on 16 vCPUs (AMD EPYC).", "Our DFT code, RPBE single point with band energies, 2 runs (42 atoms, 3×3×3 k-mesh): 24 s (bands at 12 k-points) and 75 s (bands at 24 k-points) on 16 vCPUs.", "Together these used 76 vCPU-minutes."]}}